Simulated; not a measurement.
{"series": "Loss of an alkene from X in AgX, in the gas", "what_changes": "the ligand X", "about": "These values are gathered from the members' own records, and the series may have further members that aren't given here. A pair of members is compared in the methods that have both. The methods disagree on it if two put it in opposite orders, each by more than any stated margin, and it's otherwise too close to tell if one is within that margin. Signs are counted likewise. A percentage is null where the mean size is within the margin. Agreement between methods doesn't show that they're right.", "quantities": [{"quantity": "the reaction's enthalpy at 298 K, in kJ/mol", "methods_and_checks": ["Single points, in Gaussian bases, on PBE0-D3(BJ) structures, with shared vibrational and spin–orbit terms. CCSD(T) is in a triple-zeta basis, with MP2's correction to quadruple zeta. A member may never have been made. The check that follows covers only the members that are marked as within it. On 16 measured enthalpies of reductive elimination (of H2, CH4, SiH4 or a halogen, mostly from groups 13 and 14), ωB97M-V is off by a mean of 11 kJ/mol (3.7%), and passes the marks that were set beforehand."], "members": [{"member": "Ag(NEtMe) (X = NEtMe, ethylmethylamido)", "note": "The DFT code warned of the saddle in ωB97M-V (changed spin), so that method's value is less sure. Its own record has more doubts.", "ωB97M-V": 83.0, "PBE0-D3(BJ)": 98.1, "r²SCAN-D4": 92.8, "ωB97M(2)": 86.9, "CCSD(T)": 82.8}, {"member": "Ag(NEt2) (X = NEt2, diethylamido)", "note": "The DFT code warned of the saddle in ωB97M-V (changed spin), so that method's value is less sure. Its own record has more doubts.", "ωB97M-V": 83.2, "PBE0-D3(BJ)": 97.5, "r²SCAN-D4": 92.2, "ωB97M(2)": 86.7, "CCSD(T)": 81.9}, {"member": "Ag(OEt) (X = OEt, ethoxo)", "note": "The DFT code warned of the saddle in ωB97M-V (changed spin), so that method's value is less sure. Its own record has more doubts.", "ωB97M-V": 54.1, "PBE0-D3(BJ)": 70.9, "r²SCAN-D4": 68.5, "ωB97M(2)": 55.8, "CCSD(T)": 52.1}, {"member": "Ag(OtBu) (X = OtBu, tert-butoxo)", "note": "The DFT code warned of the saddle in ωB97M-V (changed spin), so that method's value is less sure. Its own record has more doubts.", "ωB97M-V": 64.0, "PBE0-D3(BJ)": 71.8, "r²SCAN-D4": 74.2, "ωB97M(2)": 68.5, "CCSD(T)": 68.5}], "agreement": {"margin": 4.0, "all methods": {"on_each_member's_sign": {"agree": 4, "disagree": 0}, "on_each_pair's_order": {"agree": 4, "disagree": 0, "too_close_to_tell": 2}}, "PBE0-D3(BJ) against ωB97M-V": {"on_each_member's_sign": {"agree": 4, "disagree": 0}, "on_each_pair's_order": {"agree": 4, "disagree": 0, "too_close_to_tell": 2}, "mean_difference": 13.5, "mean_absolute_difference_as_percent_of_the_mean_size": 19.0, "mean_absolute_difference_in_changes_between_members_as_percent_of_their_mean_size": 26.2}, "r²SCAN-D4 against ωB97M-V": {"on_each_member's_sign": {"agree": 4, "disagree": 0}, "on_each_pair's_order": {"agree": 5, "disagree": 0, "too_close_to_tell": 1}, "mean_difference": 10.8, "mean_absolute_difference_as_percent_of_the_mean_size": 15.3, "mean_absolute_difference_in_changes_between_members_as_percent_of_their_mean_size": 15.6}, "ωB97M(2) against ωB97M-V": {"on_each_member's_sign": {"agree": 4, "disagree": 0}, "on_each_pair's_order": {"agree": 5, "disagree": 0, "too_close_to_tell": 1}, "mean_difference": 3.4, "mean_absolute_difference_as_percent_of_the_mean_size": 4.8, "mean_absolute_difference_in_changes_between_members_as_percent_of_their_mean_size": 8.3}, "CCSD(T) against ωB97M-V": {"on_each_member's_sign": {"agree": 4, "disagree": 0}, "on_each_pair's_order": {"agree": 5, "disagree": 0, "too_close_to_tell": 1}, "mean_difference": 0.25, "mean_absolute_difference_as_percent_of_the_mean_size": 2.8, "mean_absolute_difference_in_changes_between_members_as_percent_of_their_mean_size": 19.4}}}, {"quantity": "the saddle point's enthalpy over the separate reactants at 298 K, in kJ/mol", "methods_and_checks": ["Single points, in Gaussian bases, on PBE0-D3(BJ) structures, with shared vibrational and spin–orbit terms. CCSD(T) is in a triple-zeta basis, with MP2's correction to quadruple zeta. A member may never have been made. The check that follows covers only the members that are marked as within it. A check on 9 measured activation energies (of β-hydride elimination from alkyls of B, Al and Ga, and of the decay of SiH4, Si2H6 and GeH4) missed its marks, as only 5 gave a saddle in PBE0. With ωB97M-V added for such saddles, 9 of the same cases give one, and ωB97M-V is off by a mean of 10 kJ/mol (6.3%), and most on Si2H6, whose saddle lies under its products. Its changes between like molecules are 83% off, and too few are clear for a verdict."], "members": [{"member": "Ag(NEtMe) (X = NEtMe, ethylmethylamido)", "note": "The DFT code warned of the saddle in ωB97M-V (changed spin), so that method's value is less sure. The DFT code warned of the saddle in ωB97M(2) (changed spin), so that method's value is less sure. The DFT code warned of the saddle in r²SCAN-D4 (changed spin), so that method's value is less sure.", "ωB97M-V": 220.8, "PBE0-D3(BJ)": 194.3, "r²SCAN-D4": 184.8, "ωB97M(2)": 216.7, "CCSD(T)": 203.2}, {"member": "Ag(NEt2) (X = NEt2, diethylamido)", "note": "The DFT code warned of the saddle in ωB97M-V (changed spin), so that method's value is less sure. The DFT code warned of the saddle in ωB97M(2) (changed spin), so that method's value is less sure. The DFT code warned of the saddle in r²SCAN-D4 (changed spin, unstable start), so that method's value is less sure.", "ωB97M-V": 224.6, "PBE0-D3(BJ)": 198.2, "r²SCAN-D4": 189.0, "ωB97M(2)": 220.6, "CCSD(T)": 206.8}, {"member": "Ag(OEt) (X = OEt, ethoxo)", "note": "PBE0-D3(BJ) gave no saddle here that could be followed down to both sides, so for this barrier the structures and vibrations of the saddle and the reactants are ωB97M-V's. The DFT code warned of the saddle in ωB97M-V (changed spin), so that method's value is less sure. The DFT code warned of the saddle in ωB97M(2) (changed spin), so that method's value is less sure. The DFT code warned of the saddle in r²SCAN-D4 (changed spin, unstable start), so that method's value is less sure.", "ωB97M-V": 211.4, "PBE0-D3(BJ)": 184.5, "r²SCAN-D4": 174.8, "ωB97M(2)": 209.4, "CCSD(T)": 197.2}, {"member": "Ag(OtBu) (X = OtBu, tert-butoxo)", "note": "PBE0-D3(BJ) gave no saddle here that could be followed down to both sides, so for this barrier the structures and vibrations of the saddle and the reactants are ωB97M-V's. The DFT code warned of the saddle in ωB97M-V (changed spin), so that method's value is less sure. The DFT code warned of the saddle in ωB97M(2) (changed spin), so that method's value is less sure. The DFT code warned of the saddle in r²SCAN-D4 (changed spin, unstable start), so that method's value is less sure. CCSD(T) is unsure for the saddle, whose T1 diagnostic is 0.041.", "ωB97M-V": 224.1, "PBE0-D3(BJ)": 193.7, "r²SCAN-D4": 183.5, "ωB97M(2)": 223.4, "CCSD(T)": 209.8}], "agreement": {"margin": 4.0, "all methods": {"on_each_member's_sign": {"agree": 4, "disagree": 0}, "on_each_pair's_order": {"agree": 3, "disagree": 0, "too_close_to_tell": 3}}, "PBE0-D3(BJ) against ωB97M-V": {"on_each_member's_sign": {"agree": 4, "disagree": 0}, "on_each_pair's_order": {"agree": 3, "disagree": 0, "too_close_to_tell": 3}, "mean_difference": -27.6, "mean_absolute_difference_as_percent_of_the_mean_size": 12.5, "mean_absolute_difference_in_changes_between_members_as_percent_of_their_mean_size": 28.9}, "r²SCAN-D4 against ωB97M-V": {"on_each_member's_sign": {"agree": 4, "disagree": 0}, "on_each_pair's_order": {"agree": 3, "disagree": 0, "too_close_to_tell": 3}, "mean_difference": -37.2, "mean_absolute_difference_as_percent_of_the_mean_size": 16.9, "mean_absolute_difference_in_changes_between_members_as_percent_of_their_mean_size": 36.4}, "ωB97M(2) against ωB97M-V": {"on_each_member's_sign": {"agree": 4, "disagree": 0}, "on_each_pair's_order": {"agree": 3, "disagree": 0, "too_close_to_tell": 3}, "mean_difference": -2.7, "mean_absolute_difference_as_percent_of_the_mean_size": 1.2, "mean_absolute_difference_in_changes_between_members_as_percent_of_their_mean_size": 28.4}, "CCSD(T) against ωB97M-V": {"on_each_member's_sign": {"agree": 4, "disagree": 0}, "on_each_pair's_order": {"agree": 3, "disagree": 0, "too_close_to_tell": 3}, "mean_difference": -16.0, "mean_absolute_difference_as_percent_of_the_mean_size": 7.3, "mean_absolute_difference_in_changes_between_members_as_percent_of_their_mean_size": 32.9}}}]}